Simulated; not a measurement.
{"formula": "SrBiRuO6", "space_group": "P-31c", "property": "Bader charges", "method": {"name": "r²SCAN, with Bader's analysis of the density", "program": "our DFT code", "known_error": "In our tests on over 100 crystals, our DFT code's and VASP's mean charges of an element differed by 0.01 e in the median, and by about 0.3 e at most, in perchlorates, where our DFT code's match a calculation with all the electrons."}, "notes": ["A Bader charge is not an oxidation state: in a salt it's usually smaller, and in an alloy it also counts how the atoms share the space.", "Our own script averages the atoms' charges, and gives any maximum of the density on a bond between two like atoms of a non-metal or metalloid to those atoms.", "The values leave out spin–orbit coupling.", "The remaining notes are on the crystal's structure and ground state.", "The magnetic orders were compared without spin–orbit coupling, which is strong on Ru, and can change which is lowest.", "r²SCAN can choose the wrong magnetic order, or give one to a crystal that really has none."], "caution": "The crystal's structure or ground state is in some doubt; see the notes after the results.", "structure": {"cell": {"a": 5.406, "c": 10.621}, "sites": [["Sr", "2b", 0, 0, 0], ["Bi", "2c", "1/3", "2/3", 0.25], ["Ru", "2d", "2/3", "1/3", 0.25], ["O", "12i", 0.0248, 0.3847, 0.6456]], "relaxed_in": "r²SCAN", "starting_structure": "a calculated one from the Alexandria database"}, "values": {"mean_charges_e": {"Sr": 1.71, "Bi": 2.52, "Ru": 2.16, "O": -1.06}, "mean_basin_volumes_Å3": {"Sr": 17.9, "Bi": 13.4, "Ru": 9.8, "O": 15.5}}, "ground_state": {"method": "r²SCAN", "program": "our DFT code", "energy_above_hull_meV_per_atom": 18, "magnetic_order": "antiferromagnetic"}, "notes_on_the_results": {"notes": ["The remaining notes are on the crystal's structure and ground state.", "A non-collinear magnetic order, of which none was calculated, is likely to be lower.", "Without a U, the gap in r²SCAN of a compound with moments on an open d shell can be several times too narrow."]}, "run_times": {"this_property": ["Our DFT code, r²SCAN single point with Bader charges (36 atoms, 72 k-points, spin-polarised): 37 s on 16 vCPUs (AMD EPYC)."]}}